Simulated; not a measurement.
{"formula": "CoNi2", "space_group": "Immm", "property": "shifts of the vibrations at Γ with pressure", "method": {"name": "harmonic modes at Γ, from force constants by displacements in r²SCAN, in cells with 2% less and more volume, with the shape and atoms relaxed, in the same magnetic order", "program": "The DFT code, with our own scripts for the modes and their slopes", "known_error": "In our only test on a metal, Sb, the slope was nearly twice the measured one, while in 14 insulators without moments, half of 62 measured slopes, all under 10 cm⁻¹ per GPa, were met within 0.4."}, "notes": ["A Grüneisen parameter is −d ln ν/d ln V, and a slope is that times the frequency over the bulk modulus, both at zero pressure and 0 K.", "In our tests on 20 non-magnetic metals in r²SCAN, 1.5 times the k-points along each axis changed the highest line's Grüneisen parameter by 3% or less in 18, and by 10 and 14% in the other two.", "In our tests, two codes' Grüneisen parameters differed by up to 0.15 for lines above 170 cm⁻¹, and mostly by up to 0.4 for those from 90 to 150, and none under 90 was compared.", "The k-points can move a metal's low modes far: in our tests a denser mesh raised one by half in one metal, and made a large imaginary one real in another.", "The remaining notes are on the crystal's structure and ground state.", "r²SCAN puts the magnetic metals Cr, Fe and Co too low in energy beside many of their compounds, so one that has been made can seem unstable, most of all where that element is among its competing phases.", "r²SCAN can give a metal moments that are too large, or that the real one lacks, and can choose the wrong order."], "caution": "Some of these results are doubtful; see the notes after them.", "values": {"highest_mode_slope_cm-1_per_GPa": 2.5, "highest_mode_gruneisen_parameter": 2.09, "least_gruneisen_parameter_of_modes_from_50_cm-1": 1.76, "modes": [{"frequency_cm-1": 173, "symmetry": "B3u", "allowed_in": "infrared", "gruneisen_parameter": 2.05, "slope_cm-1_per_GPa": 1.6, "kinetic_energy_and_motion": "Co 67%, Ni 33%"}, {"frequency_cm-1": 185, "symmetry": "B2g", "allowed_in": "Raman", "gruneisen_parameter": 1.76, "slope_cm-1_per_GPa": 1.5, "kinetic_energy_and_motion": "Ni 100%"}, {"frequency_cm-1": 240, "symmetry": "B1u", "allowed_in": "infrared", "gruneisen_parameter": 2.51, "slope_cm-1_per_GPa": 2.7, "kinetic_energy_and_motion": "Co 67%, Ni 33%"}, {"frequency_cm-1": 253, "symmetry": "B2u", "allowed_in": "infrared", "gruneisen_parameter": 2.07, "slope_cm-1_per_GPa": 2.4, "kinetic_energy_and_motion": "Co 67%, Ni 33%"}, {"frequency_cm-1": 258, "symmetry": "B3g", "allowed_in": "Raman", "gruneisen_parameter": 2.33, "slope_cm-1_per_GPa": 2.7, "kinetic_energy_and_motion": "Ni 100%"}, {"frequency_cm-1": 270, "symmetry": "Ag", "allowed_in": "Raman", "gruneisen_parameter": 2.09, "slope_cm-1_per_GPa": 2.5, "kinetic_energy_and_motion": "Ni 100%"}], "bulk_modulus_GPa": 223, "percent_change_of_axes_for_1_percent_of_volume": {"a": 0.32, "b": 0.36, "c": 0.32}}, "structure": {"cell": {"a": 2.444, "b": 3.525, "c": 7.354}, "sites": [["Co", "2a", 0, 0, 0], ["Ni", "4i", 0, 0, 0.334]], "relaxed_in": "r²SCAN", "starting_structure": "a calculated one from the Alexandria database"}, "ground_state": {"method": "r²SCAN", "program": "dft", "energy_above_hull_meV_per_atom": 6, "magnetic_order": "ferromagnetic"}, "notes_on_the_results": {"notes": ["If it's really a metal, free electrons largely hide the infrared lines.", "A separate calculation of its harmonic spectrum, by frozen waves, found no imaginary mode at its own wavevectors."]}, "run_times": {"this_property": ["r²SCAN relaxation in a fixed cell, 8 runs (3 atoms, 6,561 k-points, spin-polarised): from 12 s (1 step) to 23 s (3 steps) on 16 vCPUs (AMD EPYC), summing to 2.2 min.", "r²SCAN finite-difference Γ-point phonons with their ground state, 3 runs (3 atoms, 6,561 k-points, spin-polarised): 5.1 to 7.5 min each on 16 vCPUs (Intel Xeon), summing to 18 min.", "Together these used 5.3 vCPU-hours."]}}